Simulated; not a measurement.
{"formula": "Na2ZnMn2O6", "space_group": "C2/m", "property": "effective masses", "method": {"name": "r²SCAN+U without spin–orbit coupling or phonons, as the bare bands' conductivity masses, averaged over each edge's carriers at 300 K", "program": "The DFT code and BoltzTraP2 26.3.1"}, "notes": ["A carrier's mass is the harmonic mean over directions.", "The distance to the next band is the least at one k-point, among the states within 0.1 eV of the edge.", "A density-of-states mass is that of one band with both spins which would hold as many carriers.", "The moments are held in their order, which a real crystal may have lost at 300 K. Another order, even of nearly the same energy, can halve or double a heavy mass.", "These masses can depend strongly on the U, and with the same U two codes differed by a quarter in one of our tests. Real carriers in such a crystal may hop as small polarons, which are left out.", "Coordinates of k are in the reciprocal axes of the conventional cell.", "The remaining notes are on the crystal's structure and ground state.", "In our tests on oxides, the gap in r²SCAN with a U missed measured ones by 0.5 eV on average, and was about as often too wide as too narrow.", "r²SCAN+U can choose the wrong magnetic order, or give one to a crystal that really has none."], "caution": "Some of these results are doubtful; see the notes after them.", "values": {"electron_mass_mₑ": 2.5, "electron_masses_by_direction_mₑ": {"along b": 1.8, "at 6° from a": 2.6, "at 6° from the normal to the ab plane": 4.0}, "electron_density_of_states_mass_mₑ": 2.5, "effective_density_of_conduction_states_at_300_K_per_cm3": 9.7e+19, "conduction_bottom_at": "near k = (0.71, 0, −0.32)", "distance_to_the_next_conduction_band_of_its_spin_eV": 0.22, "distance_to_the_conduction_bottom_of_the_other_spin_eV": 0.93, "hole_mass_mₑ": 4.9, "hole_masses_by_direction_mₑ": {"at 14° from a": 2.3, "along b": 9.4, "at 14° from the normal to the ab plane": 14}, "hole_density_of_states_mass_mₑ": 5.4, "effective_density_of_valence_states_at_300_K_per_cm3": 3.2e+20, "valence_top_at": "near k = (0.3, 1, −0.11)", "distance_to_the_next_valence_band_of_its_spin_eV": 0.08, "distance_to_the_valence_top_of_the_other_spin_eV": 0.19}, "structure": {"cell": {"a": 5.014, "b": 8.834, "c": 5.643, "beta": 106.19}, "sites": [["Na", "4g", 0, 0.1606, 0], ["Zn", "2c", 0, 0, 0.5], ["Mn", "4h", 0, 0.3346, 0.5], ["O", "4i", 0.2935, 0, 0.3111], ["O", "8j", 0.2368, 0.1826, 0.6902]], "relaxed_in": "r²SCAN+U (U = 1.7 eV on Mn)", "starting_structure": "a calculated one from the Alexandria database"}, "ground_state": {"method": "r²SCAN+U", "program": "dft", "energy_above_hull_meV_per_atom": 0, "magnetic_order": "ferromagnetic", "kind_of_order_is_decided_in_this_method": false}, "notes_on_the_results": {"notes": ["The remaining notes are on the crystal's structure and ground state.", "The magnetic order is undecided, since the lowest states are too close to rank with confidence.", "The gap depends on the order: in r²SCAN+U and on the same k-points, another state, with opposed spins and no net moment, has a gap that is 0.11 eV wider."], "on_the_method": {"known_error": "We have no test on magnets or on bands as narrow as its holes', whose masses depend strongly on the functional and the U, and whose real carriers often hop as small polarons."}}, "run_times": {"this_property": ["r²SCAN+U single point with band energies, 6 runs (11 atoms, 360 k-points, spin-polarised): from 7 s (bands at 62 k-points) to 22 s (bands at 320 k-points) on 16 vCPUs, summing to 84 s.", "BoltzTraP2, band interpolation and Boltzmann transport (11 atoms, 6 bands, 441 irreducible k-points): 10 s on 4 vCPUs (AMD EPYC).", "Together these used 23 vCPU-minutes."]}}